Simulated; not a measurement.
{"series": "Loss of nBu from MMe3(nBu) as a radical, in the gas", "what_changes": "the central atom, M", "about": "These values are gathered from the members' own records, and the series may have further members that aren't given here. A pair of members is compared in the methods that have both. The methods disagree on it if two put it in opposite orders, each by more than any stated margin, and it's otherwise too close to tell if one is within that margin. Signs are counted likewise. A percentage is null where the mean size is within the margin. Agreement between methods doesn't show that they're right.", "quantities": [{"quantity": "the reaction's enthalpy at 298 K, in kJ/mol", "methods_and_checks": ["Single points, in Gaussian bases, on PBE0-D3(BJ) structures, with shared vibrational and spin–orbit terms. CCSD(T) is in a triple-zeta basis, with MP2's correction to quadruple zeta. A member may never have been made. The check that follows covers only the members that are marked as within it. On 36 measured main-group bond enthalpies (nearly all to H, halogens or alkyls, and none of them to Ga or In), ωB97M-V is off by a mean of 10 kJ/mol (3.1%), and passes the marks that were set beforehand."], "members": [{"member": "SiMe3(nBu)", "note": "It's within the check.", "ωB97M-V": 379.3, "PBE0-D3(BJ)": 354.1, "r²SCAN-D4": 337.6, "ωB97M(2)": 378.7, "CCSD(T)": 371.9}, {"member": "GeMe3(nBu)", "note": "It's within the check.", "ωB97M-V": 322.8, "PBE0-D3(BJ)": 311.8, "r²SCAN-D4": 294.9, "ωB97M(2)": 331.7, "CCSD(T)": 330.0}, {"member": "SnMe3(nBu)", "note": "It's within the check.", "ωB97M-V": 278.6, "PBE0-D3(BJ)": 266.7, "r²SCAN-D4": 247.5, "ωB97M(2)": 284.6, "CCSD(T)": 283.3}], "agreement": {"margin": 4.0, "all methods": {"on_each_member's_sign": {"agree": 3, "disagree": 0}, "on_each_pair's_order": {"agree": 3, "disagree": 0}}, "PBE0-D3(BJ) against ωB97M-V": {"on_each_member's_sign": {"agree": 3, "disagree": 0}, "on_each_pair's_order": {"agree": 3, "disagree": 0}, "mean_difference": -16.0, "mean_absolute_difference_as_percent_of_the_mean_size": 4.9, "mean_absolute_difference_in_changes_between_members_as_percent_of_their_mean_size": 14.1}, "r²SCAN-D4 against ωB97M-V": {"on_each_member's_sign": {"agree": 3, "disagree": 0}, "on_each_pair's_order": {"agree": 3, "disagree": 0}, "mean_difference": -33.6, "mean_absolute_difference_as_percent_of_the_mean_size": 10.3, "mean_absolute_difference_in_changes_between_members_as_percent_of_their_mean_size": 13.7}, "ωB97M(2) against ωB97M-V": {"on_each_member's_sign": {"agree": 3, "disagree": 0}, "on_each_pair's_order": {"agree": 3, "disagree": 0}, "mean_difference": 4.77, "mean_absolute_difference_as_percent_of_the_mean_size": 1.6, "mean_absolute_difference_in_changes_between_members_as_percent_of_their_mean_size": 9.4}, "CCSD(T) against ωB97M-V": {"on_each_member's_sign": {"agree": 3, "disagree": 0}, "on_each_pair's_order": {"agree": 3, "disagree": 0}, "mean_difference": 1.5, "mean_absolute_difference_as_percent_of_the_mean_size": 2.0, "mean_absolute_difference_in_changes_between_members_as_percent_of_their_mean_size": 14.5}}}, {"quantity": "the length of the bond that breaks, in Å", "methods_and_checks": ["Relaxed in PBE0-D3(BJ), in the DFT code. On 33 measured gas-phase bond lengths, PBE0-D3(BJ) is off by a mean of 0.009 Å (0.5%), and passes the marks that were set beforehand."], "members": [{"member": "SiMe3(nBu)", "PBE0-D3(BJ)": 1.882}, {"member": "GeMe3(nBu)", "PBE0-D3(BJ)": 1.959}, {"member": "SnMe3(nBu)", "PBE0-D3(BJ)": 2.164}]}]}